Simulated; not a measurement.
{"formula": "La4Al2O9", "space_group": "P2_1/c", "property": "point defect", "of": {"defect": "interstitial H"}, "method": {"name": "DD-RSH-CAM supercell at one k-point, with the atoms held where r²SCAN left them after a search in PBEsol, and corrected for its size", "program": "VASP 6.6.1, with our DFT code for the band gap and the permittivities, and pydefect 0.10.1 for the correction", "known_error": "Hydrogen's levels were 0.13 eV from measured ones on average in eight semiconductors, though in wide gaps it came out deep where a shallow state is also seen."}, "notes": ["Charges from +1 to −1 were calculated, in a supercell of 120 atoms whose images lie 11.5 Å apart. There, at one mean-value k-point, away from Γ, VASP relaxed eleven defect structures with PBEsol, and then, with r²SCAN, the best at each charge that the defect held. A relaxation stops, often at its first step in the second functional, once it is predicted to gain under 4 meV more in the first or 8 meV in the second, and that gain is counted. One that runs out of steps may have up to 50 meV left. The size correction (after Kumagai and Oba) uses a static permittivity of 13.2 to 17.8 by axis.", "VASP then ran DD-RSH-CAM on four of the defect's structures and on the perfect cell, with the atoms held. Those are the states that were stable in r²SCAN or might become so, and the hybrid hasn't tested any other charge. The valence-band top is the perfect cell's highest level, moved by r²SCAN's step from its k-point to the true top, and the gap of 7.2 eV is DD-RSH-CAM's by our DFT code. DD-RSH-CAM's share of exact exchange falls from 100% at short range to 28% at long range, which is the inverse of the crystal's electronic permittivity, and is half way between at 0.4 Å.", "Only its likeliest places were calculated, so a lower one may have been missed. Only the nearest neighbours are listed, so longer bonds may be left out.", "In our tests on nine oxides of Zn, Cd or main-group metals, DD-RSH-CAM's gap was always wider than the measured one, by 0.7 eV on average. So this gap may be too wide, and levels may lie nearer one edge or both than is given.", "The remaining notes are on the crystal's structure and ground state.", "The gap in r²SCAN is typically 20 to 30% too narrow, by our tests."], "caution": "Some of these results are doubtful; see the notes after them.", "values": {"host_band_gap_eV": 7.2, "stable_charges": [1, -1], "transition_levels": [{"charges": "+1/-1", "above_valence_band_eV": 4.94, "below_conduction_band_eV": 2.26}]}, "structure": {"cell": {"a": 7.946, "b": 11.087, "c": 11.449, "beta": 109.82}, "sites": [["La", "4e", 0.0246, 0.0943, 0.2922], ["La", "4e", 0.1667, 0.6256, 0.5737], ["La", "4e", 0.3369, 0.1262, 0.9173], ["La", "4e", 0.4721, 0.5811, 0.188], ["Al", "4e", 0.1503, 0.1937, 0.6229], ["Al", "4e", 0.2721, 0.6957, 0.8689], ["O", "4e", 0.0633, 0.7392, 0.8778], ["O", "4e", 0.0703, 0.0079, 0.8981], ["O", "4e", 0.1374, 0.2284, 0.4708], ["O", "4e", 0.2029, 0.0445, 0.6748], ["O", "4e", 0.2694, 0.7172, 0.2388], ["O", "4e", 0.281, 0.2156, 0.2471], ["O", "4e", 0.279, 0.5443, 0.8268], ["O", "4e", 0.4146, 0.7336, 0.0172], ["O", "4e", 0.4252, 0, 0.1064]], "relaxed_in": "r²SCAN", "starting_structure": "a calculated one from the Materials Project"}, "ground_state": {"method": "r²SCAN", "program": "our DFT code", "energy_above_hull_meV_per_atom": 12, "magnetic_order": "none"}, "notes_on_the_results": {"notes": ["As the Fermi level rises through the gap, the defect's charge goes from +1 to −1. (+1/−1) lies 4.94 eV above the valence-band top and 2.26 eV below the conduction-band bottom. It takes more than one electron at once (negative U), and there the charge 0 lies 1.52 eV higher.", "Counting from the valence-band top, the study from r²SCAN's energies, in HSE06's gap of 5.7 eV, has (+1/−1) at 3.76 eV. That puts (+1/−1) 1.96 eV below HSE06's conduction-band bottom.", "At a charge of +1, it has 1 O at 1.00 Å. At a charge of −1, it has 2 Al at 1.99 to 2.47 Å and 2 La at 2.54 to 2.62 Å.", "Much of the conduction-band bottom lies on La, whose 4f levels r²SCAN misplaces, so the defect's levels are less sure than usual."]}, "run_times": {"this_property": ["Our DFT code, r²SCAN DFPT permittivity and Born charges with their ground state (60 atoms, 12 k-points, further k-points of its own for the field's response): 65 s on 16 vCPUs (AMD EPYC).", "Our DFT code, RPA@r²SCAN dielectric matrix at one q-point with its ground state (60 atoms, 1 k-point, 3,958 empty bands, 100 eV screening cutoff): 6.4 min on 16 vCPUs (AMD EPYC).", "Our DFT code, DD-RSH-CAM single point (60 atoms, 6 k-points): 4.4 min on 32 vCPUs (AMD EPYC).", "Our DFT code, DD-RSH-CAM's screened stand-in single point with band energies (60 atoms, 6 k-points, bands at 1 k-point): 7.7 min on 32 vCPUs (AMD EPYC).", "Our DFT code, r²SCAN single point (60 atoms, 12 k-points): 15 s on 16 vCPUs (AMD EPYC).", "Our DFT code, HSE06 single point with band energies (60 atoms, 6 k-points, bands at 1 k-point): 7.9 min on 32 vCPUs (AMD EPYC).", "Our DFT code, r²SCAN single point with band energies (60 atoms, 24 k-points, bands at 4 k-points): 22 s on 16 vCPUs (AMD EPYC).", "Our DFT code, r²SCAN DFPT Γ-point phonons, permittivity and Born charges with their ground state (60 atoms, 12 k-points, further k-points of its own for the field's response): 6.8 min on 16 vCPUs (AMD EPYC).", "pydefect, finite-size charge corrections, 20 runs: 2 to 3 s each on 4 vCPUs, summing to 48 s.", "Its runs, timed or not, include those on the perfect crystal, and the semilocal search for the defect's structures."]}}